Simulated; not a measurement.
{"capacitor": "A film of wurtzite Al₀.₆₇Sc₀.₃₃N (0001), 8 cation planes thick, at the polar bulk's lattice, between C-ended TiC(111) electrodes", "model": "It's a periodic stack at 0 K, which starts as one domain with abrupt, coherent interfaces, though the search may move their outermost anions. One slab of the electrode joins the film's top to the next image's bottom, which shorts the capacitor. The cell's area is 27.6 Å², each plane has 3 of the film's cations, and the electrodes are strained onto it. The alloy is one ordered arrangement, with the same composition in every layer, and its rarer cations in zigzag chains of neighbours across the film, so its gap can differ from a random alloy's. Unless a change is named, the film starts stoichiometric, in whole bilayers. Polarisation is counted from the flat, layered form's, so it points to the metal-polar face.", "method": "Plane-wave PAW DFT in VASP 6.6.1 at 520 eV, with 6 irreducible k-points, Gaussian smearing of 0.15 eV and no spin. For each face the learned potential PET-MAD proposed structures, from a basin-hopping search of the registry and the outermost atoms' places, at one orientation of the electrode. Where it found several low ones, they were ranked by three DFT steps each, in a film of 6 cation planes whose middle was held as in the bulk. The whole stack's atoms and its third cell vector were then relaxed in r²SCAN+rVV10, with PET-MAD proposing the steps. Every other method is a single point on that structure. A barrier is the distance from the Fermi level to the film's band edge, extrapolated to its outermost cations along the straight line of the electrostatic potential at its middle's atoms, whose slope is the field. In a polar (001) fluorite that line is fitted with a tail from each face, which falls to 31% a plane, so its field is the one that the middle would have without the faces' distortions. r²SCAN+rVV10's edges are those of a crystal that repeats the film's middle, on a Γ-centred mesh and without spin–orbit coupling. Each other method's edges are those, moved by its difference from r²SCAN+rVV10 in the bulk. r²SCAN+rVV10, PBEsol, LDA and RPBE, whose gaps are too small, are each self-consistent in the whole stack, as is TASK, whose gap is wider. The values with HSE06's edges keep r²SCAN+rVV10's potential and Fermi level in the stack. The polarisation is the Berry phase of the crystal that repeats the middle, and the displacement field adds the electrons' response to the film's field, by PBEsol's optical permittivity. A layer's offset is null where it lacks a fifth or more of the bulk's anions. A contact is a pair within 1.2 times the sum of its covalent radii, and isn't a bond where anions lie between two metals.", "known_errors": "These ideal interfaces miss our marks against measured ones, which are rough, oxidised and full of defects. Our 52 barriers with HSE06's edges are a mean of 0.6 eV (28%) off, counting three that we couldn't calculate as wholly wrong, and their changes between electrodes 0.47 eV (94%), with 71% of signs right. In GaN the Fermi level always came out too near the valence band, by up to 1.2 eV. In our own tests, HSE06 in the whole stack differed from its edges alone by a mean of 0.15 eV, and by up to 0.7 (25%). An electrode twice as thick moved two stacks' barriers by up to 0.07 eV (3%), and Quantum ESPRESSO matched VASP's PBEsol barriers to a mean of 0.01 eV (under 1%). The barriers' changes on switching also miss our mark. Eight are a mean of 0.7 eV (130%) from measured ones, which is worse than guessing no change. SrRuO₃'s screening length on BaTiO₃ is 2.1 and 3.4 times two measured ones. An electrode twice as thick moved two stacks' changes by 0.05 eV (14 and 10%). Faces of nearly the same energy can have very different barriers, and the search can miss a lower one. Between HfO₂, Hf₀.₅Zr₀.₅O₂ and ZrO₂ on one electrode, beyond the usual shift between those films, 30% of the barriers differed by over 0.25 eV (14% of their mean), and the worst by 2.5 eV, which can reverse the change on switching. So such a difference may come from the face that was found, and not from the film or electrode.", "numerical_checks": "The relaxation took 4 DFT points, and left a largest force of 0.022 eV/Å. A single point with spin ended with no moment over 0.05 µB. A finer k-mesh moves PBEsol's barriers by up to 0.025 eV (0.9% of its gap), and the voltage across the film from -1.360 to -1.324 V (by 3%).", "doubts": ["The electrode is strained by up to 7.1%.", "Some of these results are doubtful; see the notes after them."], "the_film's_bulk": {"lattice": "stress-free", "atoms_in_its_cell": 12, "that_cell's_r²SCAN+rVV10_edges_A": [5.636, 5.657, 4.96], "angles_deg": [90.0, 90.0, 119.9], "gaps_eV": {"r²SCAN+rVV10": 3.28, "PBEsol": 2.8, "LDA": 2.75, "RPBE": 2.94, "TASK": 3.93, "HSE06": 4.2}, "the_polar_phase's_r²SCAN+rVV10_polarisation_across_the_film_uC_per_cm2": 106.3, "its_PBEsol_optical_permittivity": 5.7}, "the_electrodes": {"crystal": "rock-salt TiC", "face": "C-ended TiC(111)", "r²SCAN+rVV10_bulk_a_b_c_A": [4.319, 4.319, 4.319], "principal_strains_to_fit_the_film_percent": [7.1, 6.6], "atomic_planes": 7, "atoms_in_its_first_plane": {"C": 3}}, "on_switching": {"about": "The downward state is the upward one inverted. Each polarity has its own lowest interfaces, so these include any change in their bonding or registry, which a real electrode may not follow. The effective screening length is ε₀ times the barrier's change over the displacement field's, and is negative where that bonding outweighs the imperfect screening.", "either_electrode": {"electron_barrier_with_the_polarisation_pointing_away_less_towards_it_eV": {"r²SCAN+rVV10": 1.52, "PBEsol": 1.36, "LDA": 1.36, "RPBE": 1.41, "TASK": 1.69, "the_methods_agree_in_sign": "yes", "PBEsol_on_a_finer_k-mesh": 1.32}, "r²SCAN+rVV10_effective_screening_length_A": 0.073}}, "polarised_upwards": {"outcome": "It stays polar, with 91% of the bulk's polarisation across its middle.", "between_the_outermost_cation_planes_A": 17.46, "barriers_at_the_bottom_and_top_eV": {"HSE06's edges on r²SCAN+rVV10's line-up": {"for_electrons": [3.22, 1.71], "for_holes": [0.59, 2.1]}, "r²SCAN+rVV10": {"for_electrons": [2.88, 1.37], "for_holes": [0.01, 1.53]}, "PBEsol": {"for_electrons": [2.47, 1.11], "for_holes": [-0.06, 1.3]}, "LDA": {"for_electrons": [2.44, 1.08], "for_holes": [-0.08, 1.28]}, "RPBE": {"for_electrons": [2.61, 1.21], "for_holes": [-0.06, 1.35]}, "TASK": {"for_electrons": [3.44, 1.75], "for_holes": [0.1, 1.79]}, "PBEsol_on_a_finer_k-mesh": {"for_electrons": [2.45, 1.12], "for_holes": [-0.04, 1.28]}}, "upward_field_in_the_film_MV_per_cm": {"r²SCAN+rVV10": -8.7, "PBEsol": -7.8, "LDA": -7.8, "RPBE": -8.1, "TASK": -9.7}, "r²SCAN+rVV10_in_the_middle": {"upward_polarisation_of_its_structure_at_no_field_uC_per_cm2": 96.7, "upward_displacement_field_uC_per_cm2": 92.3, "strain_across_the_film_percent": -0.7}, "r²SCAN+rVV10_cation_planes_from_the_bottom": {"height_A": [0.0, 2.72, 5.17, 7.64, 10.1, 12.57, 15.02, 17.46], "cations'_offset_above_their_layer's_anions_A": [0.88, 0.44, 0.45, 0.45, 0.46, 0.46, 0.43, 0.47], "that_offset_in_the_bulk_A": [0.5, 0.5, 0.5, 0.5, 0.5, 0.5, 0.5, 0.5], "states_at_the_Fermi_level_per_eV_and_cation": [0.017, 0.0013, 0.0004, 7.7e-05, 0.00011, 0.0004, 0.004, 0.011], "cations'_mean_Bader_charge_e": [2.2, 2.24, 2.23, 2.23, 2.23, 2.23, 2.22, 2.22]}, "r²SCAN+rVV10_interfaces": {"bottom": {"outermost_non-metals'_heights_beyond_those_cations_A": {"N": [-0.3, 0.57, 2.36]}, "this_face_has_reacted": "The electrode took 1 of the film's N in each cell, against 3 of its cations in a plane.", "outermost_non-metals'_mean_Bader_charges_e": {"N": -1.83}, "search": "PET-MAD relaxed 192 structures, and DFT tried 2. In J/m² over the chosen one they had 0.12, 0.00 in r²SCAN+rVV10, roughly, and -0.01, 0.00 on PET-MAD."}, "top": {"outermost_cations_to_the_electrode's_first_plane_A": 1.97, "that_plane's_buckling_A": 0.58, "outermost_non-metals'_heights_beyond_those_cations_A": {"N": [-0.57, -0.5, -0.33]}, "contacts_from_the_film_to_the_electrode": [{"pair": "Al–C", "per_nm2": 7.2, "shortest_and_mean_A": [2.08, 2.09]}, {"pair": "Sc–C", "per_nm2": 7.2, "shortest_and_mean_A": [2.38, 2.48]}, {"pair": "Al–Ti", "per_nm2": 3.6, "shortest_and_mean_A": [3.37, 3.37]}, {"pair": "Sc–Ti", "per_nm2": 3.6, "shortest_and_mean_A": [3.65, 3.65]}], "Bader_charge_of_the_electrode's_nearer_half_e_per_nm2": -4.53, "outermost_non-metals'_mean_Bader_charges_e": {"N": -2.18}, "search": "PET-MAD relaxed 192 structures, and DFT tried 4. In J/m² over the chosen one they had 0.00, 0.13, 0.16, 0.32 in r²SCAN+rVV10, roughly, and 0.00, 0.00, 0.08, 0.18 on PET-MAD."}}, "r²SCAN+rVV10_structure": {"formula": "N24Sc8Al16C12Ti9", "cell_A": [[5.636, 0.0, 0.0], [-2.818, 4.905, 0.0], [2.584, 1.258, 28.861]]}}, "notes_on_the_results": {"doubts": ["In this stack, the bottom electrode's plane 1, counted from the film, rearranged, with atoms 1.4 Å (rms) from its crystal's sites.", "In this stack, the top electrode's plane 1, counted from the film, rearranged, with atoms 1.0 Å (rms) from its crystal's sites.", "In this stack, the bottom face reacted in the search and isn't abrupt, as the electrode took 1 of the film's N in each cell, against 3 of its cations in a plane.", "In this stack, in r²SCAN+rVV10 a band edge at a face is within 0.3 eV of the Fermi level or past it, so carriers may spill into the film and screen it more than they would with the true gap."]}, "run_times": ["r²SCAN+rVV10 relaxation of the film's bulk crystal in VASP (12 atoms): 1,844 s on 32 vCPUs (AMD EPYC).", "r²SCAN+rVV10, PBEsol, LDA, RPBE, TASK band edges of the film's bulk crystal in VASP (12 atoms): 82 s on 32 vCPUs (Intel Xeon).", "HSE06 band edges of the film's bulk crystal in VASP (12 atoms): 927 s on 32 vCPUs (AMD EPYC).", "r²SCAN+rVV10 Berry phases and PBEsol optical permittivity of the film's bulk crystal in VASP (12 atoms): 672 s on 32 vCPUs (AMD EPYC).", "r²SCAN+rVV10 relaxation of an electrode's bulk crystal in VASP (8 atoms): 642 s on 16 vCPUs (AMD EPYC).", "search for an interface's structure with the learned potential PET-MAD, 2 runs (45 atoms): 219 to 288 s each on 32 vCPUs (AMD EPYC, Intel Xeon).", "first relaxation of a capacitor with the learned potential PET-MAD, 6 runs (57 to 69 atoms): 11 to 16 s each on 8 vCPUs (AMD EPYC, Intel Xeon).", "r²SCAN+rVV10 relaxation of a capacitor in VASP, with steps from PET-MAD, 6 runs (57 to 69 atoms): 551 to 1,048 s each on 32 vCPUs (AMD EPYC, Intel Xeon).", "r²SCAN+rVV10 single point of a capacitor in VASP, with Bader charges by critic2 (69 atoms): 478 s on 32 vCPUs (Intel Xeon).", "PBEsol, LDA, RPBE single points of a capacitor in VASP (69 atoms): 237 s on 32 vCPUs (AMD EPYC).", "PBEsol single point of a capacitor in VASP (69 atoms): 321 s on 32 vCPUs (AMD EPYC).", "r²SCAN+rVV10 single point of a capacitor with spin in VASP (69 atoms): 626 s on 32 vCPUs (Intel Xeon).", "TASK single point of a capacitor in VASP (69 atoms): 730 s on 32 vCPUs (AMD EPYC).", "r²SCAN+rVV10 band edges and Berry phase of a crystal that repeats the film's middle in VASP (12 atoms): 117 s on 32 vCPUs (AMD EPYC)."]}